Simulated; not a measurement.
{"formula": "TaOSe", "space_group": "P2_1/c", "property": "electric field gradients and quadrupole couplings", "method": {"name": "r²SCAN+rVV10", "program": "dft", "known_error": "In our tests on 74 crystals, 83 quadrupole couplings of various elements lay typically 10% from the measured ones, and within 25% four times in five, though small ones can be far off."}, "notes": ["The gradients are for atoms at rest. Vzz is the tensor's principal value of largest size. A coupling is the size of eQVzz/h, for the isotope's tabulated quadrupole moment Q (Stone, IAEA, INDC(NDS)-0833, 2021).", "Spin–orbit coupling is left out, which can move the gradients at and beside Ta. In our tests it moved some heavy elements' by next to nothing, and Bi's in Bi₂Se₃ by over half.", "The remaining notes are on the crystal's structure and ground state.", "The ground state's two gaps alone don't show whether spin–orbit coupling has inverted the bands."], "caution": "Some of these results are doubtful; see the notes after them.", "structure": {"cell": {"a": 6.324, "b": 6.475, "c": 5.527, "beta": 105.77}, "sites": [["Ta", "4e", 0.017, 0.1209, 0.2805], ["O", "4e", 0.1284, 0.633, 0.6308], ["Se", "4e", 0.3128, 0.0984, 0.6931]], "relaxed_in": "r²SCAN+rVV10", "starting_structure": "a calculated one from the Alexandria database"}, "values": {"sites": {"Ta": {"Vzz_1e21_V_per_m2": -13.5, "asymmetry": 0.85, "isotope": "181Ta", "quadrupole_coupling_size_MHz": 1038, "highest_NQR_line_MHz": 205}, "O": {"Vzz_1e21_V_per_m2": 2.64, "asymmetry": 0.42, "Vzz_axis": "at 74° to its shortest bond (to Ta)", "isotope": "17O", "quadrupole_coupling_size_MHz": 1.63, "highest_NQR_line_MHz": 0.474}, "Se": {"Vzz_1e21_V_per_m2": 8.08, "asymmetry": 0.27}}}, "ground_state": {"method": "r²SCAN+rVV10", "program": "dft", "energy_above_hull_meV_per_atom": 95, "magnetic_order": "none"}, "notes_on_the_results": {"notes": ["By Löwdin's projections, O's p orbital along the axis of Vzz holds 1.61 electrons, and the two across it 1.65 each on average. These counts move charge from anions to cations, so they compare only between sites with like neighbours, and to about 0.03 electron. In our tests an imbalance of under 0.2 electron followed the gradient poorly.", "Where the asymmetry is near 1, Vzz's sign and axis say little.", "The remaining notes are on the crystal's structure and ground state.", "In r²SCAN+rVV10, a gap as narrow as this crystal's is often half the real one, or less."]}, "run_times": {"this_property": ["r²SCAN+rVV10 single point with electric field gradients (12 atoms, 180 k-points): 8 s on 16 vCPUs (AMD EPYC).", "r²SCAN+rVV10 single point (12 atoms, 180 k-points): 11 s on 16 vCPUs (AMD EPYC).", "Together these used 5.1 vCPU-minutes."]}}